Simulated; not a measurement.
{"formula": "Y2ZnSi3", "space_group": "Imm2", "property": "Bader charges", "method": {"name": "r²SCAN, with Bader's analysis of the density", "program": "our DFT code", "known_error": "In our tests on over 100 crystals, our DFT code's and VASP's mean charges of an element differed by 0.01 e in the median, and by about 0.3 e at most, in perchlorates, where our DFT code's match a calculation with all the electrons."}, "notes": ["Sites are numbered by element in the order of the structure's list, and are given only where an element's atoms differ by 0.05 e or more.", "A Bader charge is not an oxidation state: in a salt it's usually smaller, and in an alloy it also counts how the atoms share the space.", "Our own script averages the atoms' charges, and gives any maximum of the density on a bond between two like atoms of a non-metal or metalloid to those atoms.", "Electrons between the atoms, as in an electride, count as an atom's unless the density has a maximum there."], "structure": {"cell": {"a": 4.079, "b": 4.079, "c": 13.797}, "sites": [["Y", "2a", 0, 0, 0], ["Y", "2b", 0, 0.5, 0.2584], ["Zn", "2a", 0, 0, 0.5899], ["Si", "2a", 0, 0, 0.422], ["Si", "2b", 0, 0.5, 0.6713], ["Si", "2b", 0, 0.5, 0.8383]], "relaxed_in": "r²SCAN", "starting_structure": "a calculated one from the Alexandria database"}, "values": {"mean_charges_e": {"Y": 1.62, "Zn": -0.6, "Si": -0.88}, "charges_of_unlike_sites_e": {"Si1": -0.89, "Si2": -0.82, "Si3": -0.93}, "mean_basin_volumes_Å3": {"Y": 15.9, "Zn": 18.7, "Si": 21.4}}, "ground_state": {"method": "r²SCAN", "program": "our DFT code", "energy_above_hull_meV_per_atom": 0, "magnetic_order": "none"}, "run_times": {"this_property": ["Our DFT code, r²SCAN single point with Bader charges (6 atoms, 768 k-points): 15 s on 16 vCPUs (AMD EPYC)."]}}